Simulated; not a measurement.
{"formula": "Rb2ZrF6", "space_group": "P-3m1", "property": "relaxed structure and ground state", "method": {"name": "PBEsol", "program": "dft", "in_general": "The crystal is relaxed with density functional theory in a plane-wave PAW code, using PBEsol, a GGA functional, with spin. DFT starts from a learned potential's guess (PET-MAD or PET-OMat) where that lies near the starting structure, and from the starting structure too where the guess goes far. A few collinear magnetic orders are tried wherever a moment survives, and the relaxation keeps the starting symmetry unless such an order lowers it. All this is at 0 K, for perfectly ordered crystals, without zero-point energy, spin–orbit coupling, a Hubbard U or long-range dispersion forces."}, "structure": {"cell": {"a": 6.118, "c": 4.794}, "sites": [["Rb", "2d", "1/3", "2/3", 0.3055], ["Zr", "1a", 0, 0, 0], ["F", "6i", 0.1589, 0.8411, 0.7704]], "relaxed_in": "PBEsol", "starting_structure": "a measured one from the Crystallography Open Database", "before_relaxation": {"space_group": "P-3m1", "cell": {"a": 6.16, "c": 4.82}, "sites": [["Rb", "2d", "1/3", "2/3", 0.309], ["Zr", "1a", 0, 0, 0], ["F", "6i", 0.167, 0.833, 0.794]]}}, "values": {"volume_Å3_per_atom": 17.27, "density_g_per_cm3": 4.02, "formation_energy_eV_per_atom": -3.408, "band_gap_eV": 6.99, "least_direct_gap_eV": 7.0, "magnetic_order": "none"}, "measured": ["Measured at an unlisted temperature: a = 6.160 Å and c = 4.820 Å (Bode and Teufer, Zeitschrift für anorganische und allgemeine Chemie 283, 18, 1956; COD 1534286). The relaxed volume is 1.9% smaller. In the measured cell, the relaxed fractional coordinates put every atom within 0.15 Å of its measured place."], "notes_on_the_results": {"notes": ["Relaxed Rb₂ZrF₆: space group P-3m1, 9 atoms in the primitive cell, 17.27 Å³ per atom, 4.02 g/cm³", "Neighbours: Rb has 12 F (3 at 2.90, 6 at 3.08 and 3 at 3.16 Å) [RbF₁₂ anticuboctahedron]. Zr has 6 F at 2.01 Å [ZrF₆ octahedron]. F has 1 Zr at 2.01 Å and 4 Rb (1 at 2.90, 2 at 3.08 and 1 at 3.16 Å). The shortest Rb–Zr distance is 3.82 Å and Rb–Rb 3.99 Å.", "Formation energy: −3.408 eV per atom, from bcc Rb (space group Im-3m), hcp Zr (space group P6_3/mmc) and F₂ molecules.", "Magnetism: no moments survive from a start with parallel spins.", "Band gap (PBEsol): 6.99 eV, indirect, from a point near k = (0, 0.25, 0.32) to Γ. The least direct gap is 7.00 eV, at Γ. Here k is in the reciprocal axes of the conventional cell."]}, "run_times": {"this_calculation": ["PBEsol single point, 2 runs (9 atoms): 4 s (252 k-points) and 5 s (80 k-points, spin-polarised) on 4 vCPUs (Intel Xeon).", "PBEsol relaxation (9 atoms, 80 k-points, 6 steps): 6 s on 4 vCPUs (AMD EPYC).", "PBEsol single point with band energies, 2 runs (9 atoms, 80 k-points): 2 s (bands at 15 k-points) and 4 s (bands at 69 k-points) on 4 vCPUs (AMD EPYC).", "Together these used 84 vCPU-seconds."]}}